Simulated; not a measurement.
{"formula": "Na3RhTi2S6", "space_group": "C2/m", "property": "Bader charges", "method": {"name": "r²SCAN, with Bader's analysis of the density", "program": "our DFT code", "known_error": "In our tests on over 100 crystals, our DFT code's and VASP's mean charges of an element differed by 0.01 e in the median, and by about 0.3 e at most, in perchlorates, where our DFT code's match a calculation with all the electrons."}, "notes": ["Sites are numbered by element in the order of the structure's list, and are given only where an element's atoms differ by 0.05 e or more.", "A Bader charge is not an oxidation state: in a salt it's usually smaller, and in an alloy it also counts how the atoms share the space.", "Our own script averages the atoms' charges, and gives any maximum of the density on a bond between two like atoms of a non-metal or metalloid to those atoms.", "The remaining notes are on the crystal's structure and ground state.", "r²SCAN can choose the wrong magnetic order, or give one to a crystal that really has none."], "caution": "The crystal's structure or ground state is in some doubt; see the notes after the results.", "structure": {"cell": {"a": 13.331, "b": 10.73, "c": 6.154, "beta": 98.62}, "sites": [["Na", "2a", 0, 0, 0], ["Na", "2d", 0, 0.5, 0.5], ["Na", "4g", 0, 0.3305, 0], ["Na", "4h", 0, 0.1707, 0.5], ["Rh", "4i", 0.2485, 0, 0.759], ["Ti", "8j", 0.2491, 0.159, 0.2309], ["S", "4i", 0.1484, 0, 0.3982], ["S", "4i", 0.3604, 0, 0.1112], ["S", "8j", 0.1422, 0.1643, 0.875], ["S", "8j", 0.1528, 0.3385, 0.3776]], "relaxed_in": "r²SCAN", "starting_structure": "a calculated one from the Alexandria database"}, "values": {"mean_charges_e": {"Na": 0.85, "Rh": 0.63, "Ti": 1.74, "S": -1.11}, "charges_of_unlike_sites_e": {"S1": -1.08, "S2": -1.14, "S3": -1.14, "S4": -1.07}, "mean_basin_volumes_Å3": {"Na": 8.9, "Rh": 14.1, "Ti": 9.8, "S": 26.2}}, "ground_state": {"method": "r²SCAN", "program": "our DFT code", "energy_above_hull_meV_per_atom": 30, "magnetic_order": "ferromagnetic", "kind_of_order_is_decided_in_this_method": false}, "notes_on_the_results": {"notes": ["The remaining notes are on the crystal's structure and ground state.", "The crystal's relaxation began in space group C2/m with 12 atoms in the primitive cell, and didn't keep that symmetry.", "The magnetic order is undecided, since an order that lay near or below parallel spins in rougher runs has no final run on this structure.", "Calculated moments can open a gap as narrow as this crystal's in one that is really a metal, as r²SCAN's do in TaSe₂, though a real gap may also be wider."]}, "run_times": {"this_property": ["Our DFT code, r²SCAN single point with Bader charges (48 atoms, 48 k-points, spin-polarised): 2.8 min on 16 vCPUs (Intel Xeon)."]}}